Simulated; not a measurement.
{"step": "Ge• + H₂O → Ge–OH + H", "site": "a dangling bond on Ge, backed by two Ge and one Si", "place": "0.5 Å into the Si₀.₂₅Ge₀.₇₅ from interface 2, relaxed Si₀.₂₅Ge₀.₇₅(001) under SiO₂", "stack": "SiO₂ on relaxed Si₀.₂₅Ge₀.₇₅(001)", "series": ["a molecule that passivates one dangling bond and frees an H atom (at H112, a dangling bond on Ge, backed by two Ge and one Si) in a stack of SiO₂ on relaxed Si₀.₂₅Ge₀.₇₅(001), by the molecule", "the step X• + H₂O → X–OH + H (X is the site's own atom), at the dangling bonds in a stack of SiO₂ on relaxed Si₀.₂₅Ge₀.₇₅(001)", "X• + H₂O → X–OH + H (X is the site's own atom), at the dangling bond that H112 leaves in a stack of SiO₂ on relaxed Si₀.₇₅Ge₀.₂₅(001), and in stacks of the same bonding, by the channel's share of Ge"], "model": "The clean cell has 212 atoms and is 11.2 × 11.2 Å in the plane. It repeats 18 Å of Si₀.₂₅Ge₀.₇₅ and 12 Å of amorphous SiO₂, with no vacuum. In the plane the Si₀.₂₅Ge₀.₇₅ has r²SCAN's lattice constant (a = 5.611 Å). The alloy is ordered, but its atoms that bond to the film's anions are all Si, and those that bear H are Ge. Its band edges are those of a 16-atom cell of another order, which in r²SCAN lay within 0.06 eV (about 10% of the gap) of the mean of six random 64-atom ones. The film is one small, fully bonded network of about 2.2 g/cm³, which stands in for the glass. The channel's atoms with one, two and three bonds to O number 5, 2 and 1 at interface 1, and 4, 3 and 2 at interface 2. The cell has the bonds of a model of SiO₂ on relaxed Si₀.₅Ge₀.₅(001). That is one of 48 networks that were annealed by switching bonds under a model of springs, with four H atoms on chosen sorts of site. The learned potential PET-MAD relaxed the lowest, and r²SCAN chose among eight for a low energy, a clean gap, a small field in the channel and a usual density. The cell was aged until 47 anneals and pushes with PET-MAD proposed nothing that r²SCAN put 0.01 eV lower. r²SCAN then relaxed its atoms and its period. A real interface has many local structures, and this is only one. The alloy's order has two planes of pure Ge and two of half Ge in turn, which a trend with depth will follow.", "method": "Plane-wave PAW DFT in our DFT code, with waves that fade out about a cutoff of 510 eV and end at 561, the one k-point (¼, ¼, ¼) and 0.01 eV of Gaussian smearing. A model of springs sketched routes for this step, with its possible partners and the sides from which they meet. A learned potential followed those, and proposed 4 routes. The meta-GGA r²SCAN took a single point at each one's top, and relaxed the ends of each, with all atoms free in a fixed lattice. It ran a climbing-image nudged elastic band of five inner images on 4 of them, and the one with about the lowest top is given, with a preference for the named bonds and for low ends. The screened hybrid HSE06 then relaxed that route's ends and band again. The values in the double range-separated hybrid HISS and the long-range corrected hybrid LC-ωPBE are single points on HSE06's structures. The values in r²SCAN+rVV10 and the GGA RPBE are single points on r²SCAN's structures. The periodic images of each stage's fitted dipole are removed by this study's own model of layered dielectrics. Every functional's start, top and end were solved with a search for lower electronic states. This is one step at one site of one model, and another mechanism can be lower. The energies have no vibrations, tunnelling or temperature.", "known_errors": "Against 10 measured activation energies of H₂'s reaction with dangling bonds and of the H's loss, with zero-point terms, HSE06 was 0.35 eV off on average (16% of their size). That missed our marks, but beat predicting no change between like cases. The others' mean misses were: HISS 0.36 eV (17%), r²SCAN 0.39 eV (18%). At the Si and Ge of a channel, its barriers counted from H₂ in the gas were on average 0.33 eV too low (21%), and its energies to free an H atom 0.48 eV too high (18%). Some of the measured barriers count from H₂ dissolved in the oxide, which could move that first error by 0.1 eV (6%) either way. Those are all in Si, SiGe, SiC or SiO₂, and no other material's, passivant's or step's energy was checked. In 162 cases drawn at random, a wider search from another seed found a top over 0.1 eV lower in r²SCAN for 11, by up to 1.05 eV (65% of its barrier). In 124 cases, VASP's r²SCAN barrier on the same structures differed by 0.01 eV on average (0.9%). A site alone was relaxed once from the clean stack's structure, with no search for lower forms. ", "notes": ["In HSE06 and r²SCAN the H that is given off ends bonded to Ge9, and not as a free atom.", "In HSE06 and r²SCAN the program warned that an end may lie above its minimum, which would make the barrier from it too low.", "In HSE06 the path passes a well of at least 0.52 eV, so it is more than one step, and only one of its tops was climbed.", "In HSE06 the path dips at least 0.52 eV under its end on that side of the top, so the barrier from that dip is higher.", "In r²SCAN the path passes a well of at least 0.35 eV, so it is more than one step, and only one of its tops was climbed.", "In r²SCAN the path dips at least 0.35 eV under its end on that side of the top, so the barrier from that dip is higher."], "conventions": "The reaction energy is the end's less the start's. Each is this route's own local minimum, with the reactants or the products side by side, and their lowest form can lie well under it. Atoms keep their numbers in the clean stack, but for added ones and the site's own H, which follow those, and z runs across the layers. Each near atom is given in one periodic image, so a bond may cross the cell's edge. An IAO charge is an atom's charge in our DFT code's intrinsic atomic orbitals.", "bonds_in_HSE06": {"broken": ["O213–H215"], "formed": ["Ge5–O213", "Ge9–H215"]}, "barrier_eV": {"HSE06": 1.93, "HISS": 2.05, "LC-ωPBE": 2.01, "r²SCAN": 1.82, "r²SCAN+rVV10": 1.81, "RPBE": 1.97}, "reverse_barrier_eV": {"HSE06": 0.27, "HISS": 0.31, "LC-ωPBE": 0.29, "r²SCAN": 0.27, "r²SCAN+rVV10": 0.26, "RPBE": 0.27}, "reaction_energy_eV": {"HSE06": 1.66, "HISS": 1.74, "LC-ωPBE": 1.71, "r²SCAN": 1.55, "r²SCAN+rVV10": 1.55, "RPBE": 1.69}, "eV over the neutral dangling bond alone and H₂O in the gas": {"start": {"HSE06": -0.11, "HISS": -0.11, "LC-ωPBE": -0.05, "r²SCAN": -0.26, "r²SCAN+rVV10": -0.45, "RPBE": 0.07}, "top": {"HSE06": 1.82, "HISS": 1.94, "LC-ωPBE": 1.96, "r²SCAN": 1.55, "r²SCAN+rVV10": 1.36, "RPBE": 2.04}, "end": {"HSE06": 1.55, "HISS": 1.63, "LC-ωPBE": 1.66, "r²SCAN": 1.28, "r²SCAN+rVV10": 1.1, "RPBE": 1.77}}, "agreement_of_the_functionals": {"spread_of_the_barrier": "0.24 eV, or 12% of HSE06's barrier", "all_give_the_reaction_energy_one_sign": true}, "paths": {"HSE06": {"distance_along_it_angstrom": [0.0, 1.71, 3.52, 4.84, 5.68, 7.22, 8.97], "uncorrected_energy_eV": [0.0, 0.41, 1.93, 1.35, 1.14, 1.42, 1.66], "lengths_angstrom": {"Ge5–O213": [2.88, 2.53, 1.88, 1.79, 1.78, 1.79, 1.79], "Ge9–H215": [4.92, 4.17, 3.77, 3.78, 4.29, 3.03, 1.72], "O213–H215": [0.96, 0.96, 1.45, 2.5, 2.69, 2.53, 3.13]}}, "r²SCAN": {"distance_along_it_angstrom": [0.0, 1.8, 3.48, 4.77, 5.52, 6.81, 8.22], "uncorrected_energy_eV": [0.0, 0.42, 1.82, 1.24, 1.19, 1.3, 1.55], "lengths_angstrom": {"Ge5–O213": [2.9, 2.49, 1.89, 1.79, 1.79, 1.8, 1.8], "Ge9–H215": [4.77, 4.1, 3.72, 3.8, 3.78, 2.81, 1.71], "O213–H215": [0.97, 0.97, 1.47, 2.49, 2.51, 2.61, 3.11]}}}, "hydrogen's_vibrations_in_r²SCAN": {"moving_atoms_with_all_others_held": ["H215"], "harmonic_modes_per_cm": {"start": [352, 1151, 3653], "top": ["893i", 745, 941], "end": [333, 566, 1267]}, "zero_point_energy_to_add_eV": {"barrier": {"H": -0.215, "D": -0.152}, "reverse_barrier": {"H": -0.03, "D": -0.021}, "reaction_energy": {"H": -0.185, "D": -0.131}}}, "rates": {"about": "Estimates as (kT/h) exp(−barrier/kT), with any zero-point term above, and with no entropy or tunnelling. They are for atoms that already lie as at that end, so the supply of a reactant isn't in them. A barrier under 0.15 eV has none, nor has a path with no top between its ends, or an end that is held or that lies over a dip. The isotope ratio is from the harmonic partition functions of the modes above. An error of 0.1 eV is a factor of 18 at 125 °C, and of 6 at 400 °C.", "forward at 125 °C": {"log10_per_second": {"HSE06": -8.8, "HISS": -10.3, "LC-ωPBE": -9.8, "r²SCAN": -7.4, "r²SCAN+rVV10": -7.3, "RPBE": -9.3}, "spread_in_decades": 3.0, "rate_over_that_with_D_for_every_moving_H": 6.8}, "forward at 400 °C": {"log10_per_second": {"HSE06": 0.3, "HISS": -0.6, "LC-ωPBE": -0.3, "r²SCAN": 1.1, "r²SCAN+rVV10": 1.2, "RPBE": 0.0}, "spread_in_decades": 1.8, "rate_over_that_with_D_for_every_moving_H": 3.1}}, "electrons_in_HSE06": {"gap of Si₀.₂₅Ge₀.₇₅, eV": 0.83, "start": {"iao_charges": {"O213": -0.77, "H214": 0.4, "H215": 0.4, "Ge5": -0.01}, "hirshfeld_spins": {"Ge5": 0.53}, "localised orbitals over the valence edge of Si₀.₂₅Ge₀.₇₅": [{"eV": -0.33, "spin": "up", "filling": 1.0, "largest_shares": {"Ge5": 0.31, "Ge13": 0.07, "Ge18": 0.05}}, {"eV": 1.06, "spin": "down", "filling": 0.0, "largest_shares": {"Ge5": 0.34, "Ge13": 0.07, "Si4": 0.05}}]}, "top": {"iao_charges": {"O213": -0.73, "H214": 0.41, "H215": 0.17, "Ge5": 0.25}, "hirshfeld_spins": {"Ge5": 0.28, "H215": 0.09, "Si8": 0.08, "Si4": 0.07}, "localised orbitals over the valence edge of Si₀.₂₅Ge₀.₇₅": [{"eV": 0.17, "spin": "up", "filling": 1.0, "largest_shares": {"Ge5": 0.23, "H215": 0.1, "Si8": 0.08, "Ge14": 0.06}}, {"eV": 1.03, "spin": "down", "filling": 0.0, "largest_shares": {"Ge5": 0.17, "H215": 0.08, "Si8": 0.06, "Si2": 0.04}}]}, "end": {"iao_charges": {"O213": -0.79, "H214": 0.4, "H215": -0.04, "Ge5": 0.41}, "hirshfeld_spins": {"Ge17": 0.21, "H215": 0.2, "Ge9": 0.09, "Si6": 0.06}, "localised orbitals over the valence edge of Si₀.₂₅Ge₀.₇₅": [{"eV": 0.76, "spin": "down", "filling": 0.0, "largest_shares": {"H215": 0.17, "Ge17": 0.16, "Ge9": 0.06, "Si6": 0.05}}]}}, "ends_in_HSE06": {"start": [{"atom": "O213", "bonds_angstrom": {"H214": 0.961, "H215": 0.962}, "bond_angles_degrees": [104.9]}, {"atom": "H214", "bonds_angstrom": {"O213": 0.961}}, {"atom": "H215", "bonds_angstrom": {"O213": 0.962}}, {"atom": "Ge5", "bonds_angstrom": {"Si4": 2.466, "Ge14": 2.472, "Ge13": 2.487}, "bond_angles_degrees": [100.8, 108.7, 110.9]}], "end": [{"atom": "O213", "bonds_angstrom": {"H214": 0.96, "Ge5": 1.79}, "bond_angles_degrees": [109.8]}, {"atom": "H214", "bonds_angstrom": {"O213": 0.96}}, {"atom": "H215", "bonds_angstrom": {"Ge9": 1.717}}, {"atom": "Ge5", "bonds_angstrom": {"O213": 1.79, "Si4": 2.449, "Ge14": 2.477, "Ge13": 2.504}, "bond_angles_degrees": [101.2, 103.3, 110.3, 111.4, 112.8, 118.1]}]}, "near_atoms_in_HSE06_angstrom": {"start": {"H215": [0.4, 0.74, -2.48], "O213": [-0.4, 0.22, -2.47], "Ge14": [-0.14, -0.7, 1.61], "H214": [-0.13, -0.65, -2.76], "Ge5": [-1.77, 0.34, 0.07], "Si8": [1.61, -1.77, 0.44], "O207": [0.98, -2.38, -0.94], "O144": [2.66, -0.61, -0.04], "O157": [0.11, 2.95, -0.63], "Ge22": [1.24, 0.69, 3.11], "Ge9": [2.59, 2.13, 1.7], "Si1": [3.71, 0.57, 0.4], "Si6": [1.14, 3.58, 0.51], "Ge13": [-2.81, 2.04, 1.55], "Si4": [-3.42, -1.37, -0.6], "Si136": [1.78, -2.99, -2.19], "O175": [2.36, 2.0, -2.76], "O111": [-3.08, -2.82, 0.05], "O170": [1.06, -2.38, -3.51], "Si126": [-0.5, 3.91, -1.8], "O161": [-1.77, 3.26, -2.52], "O191": [-3.49, -1.56, -2.24], "O208": [4.22, 1.31, -0.96], "Si121": [3.83, 1.33, -2.52], "O148": [0.66, 4.05, -2.92], "O163": [2.03, 4.69, -0.28], "O110": [-4.88, -1.0, 0.04], "O147": [1.31, -0.3, -5.2], "Si131": [2.16, 3.55, -3.28], "Si116": [1.71, -1.83, -4.89]}, "top, those over 0.1 Å from the start": {"H215": [0.0, 0.0, 0.0], "O213": [-0.81, 0.45, -1.12], "Ge14": [0.0, -0.66, 1.64], "H214": [-0.86, -0.25, -1.78], "Ge5": [-2.08, 0.19, 0.25], "Si8": [1.7, -1.8, 0.48], "Si4": [-3.6, -1.45, -0.65], "O191": [-3.59, -1.6, -2.28], "O110": [-5.04, -1.13, 0.04], "O147": [1.2, -0.31, -5.17]}, "end, those over 0.1 Å from the start": {"H215": [1.45, 1.34, 0.39], "O213": [-0.99, 0.66, -1.46], "H214": [-1.35, 0.13, -2.18], "Ge5": [-1.77, 0.21, 0.08], "O144": [2.81, -0.74, -0.01], "O157": [0.03, 3.09, -0.61], "Ge9": [2.42, 2.03, 1.62], "O161": [-1.76, 3.38, -2.61]}}, "other_routes_in_r²SCAN": ["Its top lies 0.00 eV over the given one's, and in it Ge5–Ge14 also breaks.", "Its top lies 0.02 eV over the given one's.", "Its top lies 0.12 eV over the given one's."], "run_times": ["r²SCAN relaxation in our DFT code (212 atoms): 55 s on 16 vCPUs (AMD EPYC).", "r²SCAN single point with a search for lower states in our DFT code, 5 runs (211 to 214 atoms): 140 to 388 s each on 16 vCPUs (AMD EPYC, Intel Xeon).", "sketches of the reaction's routes from a model of springs: 4 s on 2 vCPUs (AMD EPYC).", "searches for saddles and their ends with a learned potential, and not DFT (214 atoms): 68 s on one shared H100.", "r²SCAN single point in our DFT code, 4 runs (214 atoms): 154 to 268 s each on 16 vCPUs (AMD EPYC 9755, Intel Xeon 6975P-C).", "r²SCAN relaxation of a reaction's end in our DFT code, 11 runs (211 to 214 atoms): 109 to 907 s each on 16 vCPUs (AMD EPYC, AMD EPYC 9R45, Intel Xeon, Intel Xeon 6975P-C).", "r²SCAN elastic band in our DFT code, 4 runs (214 atoms): 2,380 to 3,362 s each on 32 vCPUs (AMD EPYC, AMD EPYC 9755, Intel Xeon).", "HSE06 relaxation in our DFT code (212 atoms): 328 s on 16 vCPUs (AMD EPYC).", "HSE06 single point with a search for lower states in our DFT code, 2 runs (211 to 212 atoms): 35 to 38 s each on one H200.", "HSE06 relaxation of a reaction's end in our DFT code, 2 runs (214 atoms): 484 to 554 s each on 32 vCPUs (AMD EPYC, Intel Xeon).", "HSE06 elastic band in our DFT code (214 atoms): 9,862 s on 32 vCPUs (AMD EPYC).", "HSE06 single point with a search for lower states in our DFT code, 3 runs (214 atoms): 631 to 1,821 s each on 32 vCPUs (AMD EPYC, Intel Xeon).", "HSE06 relaxation of a reaction's end in our DFT code (211 atoms): 23 s on one H200.", "HISS single point with a search for lower states in our DFT code, 3 runs (214 atoms): 712 to 1,892 s each on 32 vCPUs (AMD EPYC, Intel Xeon).", "HISS single point with a search for lower states in our DFT code (212 atoms): 64 s on one H100.", "HISS single point with a search for lower states in our DFT code (211 atoms): 63 s on one H200.", "RPBE single point with a search for lower states in our DFT code, 5 runs (211 to 214 atoms): 89 to 204 s each on 16 vCPUs (AMD EPYC, Intel Xeon).", "r²SCAN+rVV10 single point with a search for lower states in our DFT code, 5 runs (211 to 214 atoms): 110 to 287 s each on 16 vCPUs (AMD EPYC, Intel Xeon).", "LC-ωPBE single point with a search for lower states in our DFT code, 3 runs (214 atoms): 1,705 to 2,757 s each on 32 vCPUs (AMD EPYC).", "LC-ωPBE single point with a search for lower states in our DFT code, 2 runs (211 to 212 atoms): 75 to 84 s each on one H200.", "r²SCAN displacements of hydrogen in our DFT code, 3 runs (214 atoms): 544 to 1,492 s each on 16 vCPUs (Intel Xeon)."]}